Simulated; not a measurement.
{"formula": "Y2NiPdAl4", "space_group": "Amm2", "property": "optical response and colour of a metal", "method": {"name": "r²SCAN", "program": "dft", "known_error": "In our tests on 21 metals, its reflectance near 633 nm missed the measured one by 4 percentage points in the median, but by 19 to 28 in copper, TiN and AuAl₂, and in an earlier test by 38 in VN."}, "notes": ["The spectrum is that of independent particles, without local fields or spin–orbit coupling. The free electrons' damping isn't calculated, but taken as 0.1 eV. The transitions between bands are smeared by 0.1 eV, and their lifetimes, which would smooth peaks and dips, are left out.", "A reflectance is a flat surface's at normal incidence, and the colour is that of its mirror reflection in daylight. They and ε are means over polarisations. The film is free-standing and has that mean ε, and the sunlight is AM1.5G. The sphere is far smaller than the wavelength, and a value for a range is a mean over photon energy.", "The lowest plasmon is taken as the first energy at which ε₁ rises through zero with an ε₂ under 2, or under 5 if that zero is sharp. The strongest peak of energy loss can lie far higher. Over 8 eV ε₁ often grazes zero, so the plasmon can be many eV wide, and another zero could have counted. Its energy hasn't been tested against measurement."], "structure": {"cell": {"a": 6.92, "b": 4.129, "c": 10.339}, "sites": [["Y", "2a", 0, 0, 0], ["Y", "2b", 0.5, 0, 0.1246], ["Ni", "2a", 0, 0, 0.2745], ["Pd", "2b", 0.5, 0, 0.8467], ["Al", "4c", 0.1883, 0, 0.7168], ["Al", "4c", 0.2956, 0, 0.4038]], "relaxed_in": "r²SCAN", "starting_structure": "a calculated one from the Open Quantum Materials Database"}, "values": {"unscreened_plasma_energy_of_free_electrons_eV": 3.8, "least_unscreened_plasma_energy_over_polarisations_eV": 2.72, "polarisation_of_plasmon_and_onset": "along b", "lowest_plasmon_eV": 14.76, "interband_onset_eV": null, "reflectance_percent": {"450 nm": 51, "550 nm": 53, "633 nm": 57, "650 nm": 58}, "permittivity_at_633_nm": {"ε1": -3.2, "ε2": 20}, "interband_ε2": {"0.5 eV": 38, "0.75 eV": 26, "1 eV": 17, "1.25 eV": 28, "1.5 eV": 31, "2 eV": 18, "3 eV": 11, "5 eV": 8.0}, "plasmonic_quality_−ε1/ε2_at_633_nm": 0.16, "colour_CIELAB": {"L*": 78, "a*": 1, "b*": 2, "C*": 3}, "sunlight_absorbed_by_an_opaque_piece_percent": 44, "daylight_through_a_10_nm_film_percent": 25, "width_of_hyperbolic_range_eV": 0.0, "absorption_of_a_small_sphere_in_water_um2_per_um3": {"400 to 700 nm": 18, "700 to 1350 nm": 4.9}, "mean_interband_ε2_from_800_to_2500_nm": 27}, "ground_state": {"method": "r²SCAN", "program": "dft", "energy_above_hull_meV_per_atom": 9, "magnetic_order": "none"}, "notes_on_the_results": {"notes": ["The free electrons' plasma energy is 3.80 eV (2.7 along a, 4.7 along b and 3.7 along c). The plasmon is given for light polarised along b, where the crystal conducts best. That polarisation's ε₁ first rises through zero at 1.13 eV, but with an ε₂ of 17 that is too damped to count as a plasmon. The lowest zero that is sharp, or has little loss, is the plasmon at 14.76 eV.", "Up to 8 eV, the mean ε₂ of the transitions between bands has a local peak of 35 at 1.4 eV. For light polarised along b, the ε₂ of the transitions between bands is already over 1 at 0.3 eV, the lowest energy that is looked at, so no onset is given. A clear window, in which it stays under 1 just above the plasmon, is looked for only where the plasmon lies under 5 eV.", "At 633 nm, depending on the polarisation, it reflects 55% along a, 62% along b and 55% along c, a contrast of 7 points.", "The absorption of a small sphere of it in water has no strong, clear peak between 0.5 and 5 eV, but rises to 61 μm² per μm³ by 5 eV. The sphere's plasmon needs ε₁ near −3.5 and a small ε₂.", "From 2.83 eV to 4.62 eV, ε₁ is negative for one polarisation and positive for another, and that is the widest of several such stretches. But to count as hyperbolic it has to be larger in size than ε₂ in both, and no such range is 0.05 eV wide. Within that stretch it comes nearest at 4.28 eV, where ε is −2.6 + 6.7i along a, 3.1 + 10i along b and −0.28 + 7.5i along c."]}, "run_times": {"this_property": ["r²SCAN single point with independent-particle optics (8 atoms, 480 k-points, 240-point k-mesh for the optics, 100 bands, k·p interpolation between the k-points): 86 s on 4 vCPUs (AMD EPYC)."]}}